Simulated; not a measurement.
{"formula": "AgMg2F5", "space_group": "Cmcm", "property": "dielectric response", "method": {"name": "r²SCAN perturbation theory, at 0 K", "program": "dft", "known_error": "In our tests against measurements, in r²SCAN, electronic permittivities under 5, in transition metals' compounds, were typically 10% off (4 crystals), and static ones under 20 were 4% off (85, mostly measured at room temperature)."}, "notes": ["The indices and the reflectance, at normal incidence, hold well below the gap and above the vibrations, and the polarisability is by Clausius and Mossotti's relation. A single permittivity is a mean over directions, and the single index and the reflectance follow from the mean electronic permittivity. The principal indices are listed lowest first, and the birefringence is their spread.", "Tensors have x along a and y in the plane of a and b, and a Born tensor is that of the atom at its site's listed position, with a row for each direction of the field. An element's sites are numbered in the structure's order.", "The listed frequencies are harmonic, at Γ and transverse, with each degenerate set given once. Stability away from Γ wasn't calculated.", "The remaining notes are on the crystal's structure and ground state.", "r²SCAN puts Cu's and Ag's filled d levels too high, so such a compound's gap is typically 1 to 2 eV too narrow, and can close."], "structure": {"cell": {"a": 3.897, "b": 10.141, "c": 10.009}, "sites": [["Ag", "4c", 0, 0.0675, 0.25], ["Mg", "8f", 0, 0.357, 0.0604], ["F", "4c", 0, 0.308, 0.25], ["F", "8f", 0, 0.1759, 0.5348], ["F", "8f", 0, 0.4547, 0.6134]], "relaxed_in": "r²SCAN", "starting_structure": "a calculated one from the Alexandria database"}, "values": {"static_permittivity": 5.91, "electronic_permittivity": 2.24, "ionic_permittivity": 3.67, "refractive_index": 1.5, "principal_refractive_indices": [1.49, 1.497, 1.506], "birefringence": 0.016, "reflectance_below_the_gap": 0.04, "electronic_polarisability_Å3_per_formula_unit": 6.91, "static_permittivity_tensor": [[5.41, 0, 0], [0, 6.17, 0], [0, 0, 6.15]], "electronic_permittivity_tensor": [[2.27, 0, 0], [0, 2.24, 0], [0, 0, 2.22]], "born_charges_e": [{"site": "Ag", "mean": 1.31, "tensor": [[1.63, 0, 0], [0, 1.09, 0], [0, 0, 1.2]]}, {"site": "Mg", "mean": 2.05, "tensor": [[1.96, 0, 0], [0, 2.09, -0.01], [0, 0.02, 2.1]]}, {"site": "F1", "mean": -1.08, "tensor": [[-0.77, 0, 0], [0, -1.3, 0], [0, 0, -1.18]]}, {"site": "F2", "mean": -1.07, "tensor": [[-1.23, 0, 0], [0, -1.03, 0.09], [0, 0.08, -0.95]]}, {"site": "F3", "mean": -1.09, "tensor": [[-1.16, 0, 0], [0, -0.95, -0.03], [0, 0, -1.16]]}], "infrared_active_frequencies_cm-1": [70, 92, 109, 116, 183, 186, 238, 242, 278, 281, 286, 327, 359, 399, 404, 448, 468, 535], "permittivity_that_each_adds": [0.22, 0.4, 0.13, 0.4, 0.07, 0.08, 0.0, 0.02, 0.04, 0.08, 0.51, 0.49, 0.36, 0.0, 0.3, 0.32, 0.25, 0.0], "other_optical_frequencies_cm-1": [62, 64, 90, 92, 145, 152, 153, 172, 226, 232, 232, 246, 258, 267, 288, 292, 339, 346, 379, 384, 398, 445, 448, 471, 504, 505, 506], "highest_polar_longitudinal_frequency_cm-1": 579}, "ground_state": {"method": "r²SCAN", "program": "dft", "energy_above_hull_meV_per_atom": 51, "magnetic_order": "none"}, "notes_on_the_results": {"notes": ["Of the 3.67 that the ions add to the mean permittivity, 0.51 comes from the vibration at 286 cm⁻¹ (kinetic energy 83% F), 0.49 from that at 327 cm⁻¹ (65% F and 35% Mg) and 0.40 from that at 116 cm⁻¹ (48% Ag, 38% F and 14% Mg). The lowest vibration that adds 0.1 or more is at 70 cm⁻¹ (63% F and 30% Mg), and adds 0.22. The polar vibrations' mean frequency, weighted by what each adds and taken over inverse squares, is 153 cm⁻¹.", "The lowest optical vibration's kinetic energy is 81% Ag and 19% F, and the highest one's 65% Mg and 35% F.", "The structure's symmetry forbids piezoelectricity."]}, "run_times": {"this_property": ["r²SCAN DFPT Γ-point phonons, permittivity and Born charges with their ground state (16 atoms, 80 k-points, further k-points of its own for the field's response): 40 s on 16 vCPUs (AMD EPYC)."]}}